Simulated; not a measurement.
{"formula": "Pd8CuSb2", "space_group": "Immm", "property": "optical response and colour of a metal", "method": {"name": "r²SCAN", "program": "dft", "known_error": "In our tests on 21 metals, its reflectance near 633 nm missed the measured one by 4 percentage points in the median, but by 19 to 28 in copper, TiN and AuAl₂, and in an earlier test by 38 in VN."}, "notes": ["The spectrum is that of independent particles, without local fields or spin–orbit coupling. The free electrons' damping isn't calculated, but taken as 0.1 eV. The transitions between bands are smeared by 0.1 eV, and their lifetimes, which would smooth peaks and dips, are left out.", "A reflectance is a flat surface's at normal incidence, and the colour is that of its mirror reflection in daylight. They and ε are means over polarisations. The film is free-standing and has that mean ε, and the sunlight is AM1.5G. The sphere is far smaller than the wavelength, and a value for a range is a mean over photon energy.", "The lowest plasmon is taken as the first energy at which ε₁ rises through zero with an ε₂ under 2, or under 5 if that zero is sharp."], "values": {"unscreened_plasma_energy_of_free_electrons_eV": 4.55, "least_unscreened_plasma_energy_over_polarisations_eV": 4.08, "polarisation_of_plasmon_and_onset": "along b", "lowest_plasmon_eV": null, "interband_onset_eV": null, "reflectance_percent": {"450 nm": 55, "550 nm": 59, "633 nm": 61, "650 nm": 61}, "permittivity_at_633_nm": {"ε1": -6.8, "ε2": 19}, "interband_ε2": {"0.5 eV": 58, "0.75 eV": 48, "1 eV": 51, "1.25 eV": 35, "1.5 eV": 25, "2 eV": 18, "3 eV": 10, "5 eV": 5.7}, "plasmonic_quality_−ε1/ε2_at_633_nm": 0.36, "colour_CIELAB": {"L*": 81, "a*": 1, "b*": 4, "C*": 4}, "sunlight_absorbed_by_an_opaque_piece_percent": 36, "daylight_through_a_10_nm_film_percent": 26, "width_of_hyperbolic_range_eV": 0.0, "absorption_of_a_small_sphere_in_water_um2_per_um3": {"400 to 700 nm": 19, "700 to 1350 nm": 4.5}, "mean_interband_ε2_from_800_to_2500_nm": 43}, "structure": {"cell": {"a": 4.168, "b": 7.331, "c": 11.591}, "sites": [["Pd", "4g", 0, 0.2981, 0], ["Pd", "4i", 0, 0, 0.141], ["Pd", "8l", 0, 0.2303, 0.3431], ["Cu", "2b", 0, 0.5, 0.5], ["Sb", "4j", 0.5, 0, 0.3103]], "relaxed_in": "r²SCAN", "starting_structure": "a calculated one from the Alexandria database"}, "ground_state": {"method": "r²SCAN", "program": "dft", "energy_above_hull_meV_per_atom": 15, "magnetic_order": "none"}, "notes_on_the_results": {"notes": ["The free electrons' plasma energy is 4.55 eV (4.6 along a, 4.9 along b and 4.1 along c). The plasmon is given for light polarised along b, where the crystal conducts best. That polarisation's ε₁ first rises through zero at 5.21 eV, but with an ε₂ of 5.3 that is too damped to count as a plasmon. That polarisation has no plasmon up to 24 eV.", "For light polarised along b, the ε₂ of the transitions between bands is already over 1 at 0.3 eV, the lowest energy that is looked at, so no onset is given.", "At 633 nm, depending on the polarisation, it reflects 64% along a, 58% along b and 62% along c, a contrast of 6 points.", "The absorption of a small sphere of it in water has no strong, clear peak between 0.5 and 5 eV, but rises to 67 μm² per μm³ by 5 eV. The sphere's plasmon needs ε₁ near −3.5 and a small ε₂.", "From 6.53 eV to 8 eV, the highest that is looked at, ε₁ is negative for one polarisation and positive for another, and that is the widest of several such stretches. But to count as hyperbolic it has to be larger in size than ε₂ in both, and no such range is 0.05 eV wide. Within that stretch it comes nearest at 7.12 eV, where ε is 0.48 + 4.4i along a, −0.32 + 4.4i along b and 0.27 + 4.4i along c."]}, "run_times": {"this_property": ["r²SCAN single point with independent-particle optics (11 atoms, 432 k-points, 192 bands, k·p interpolation between the k-points): 4.2 min on 4 vCPUs (AMD EPYC)."]}}